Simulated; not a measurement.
{"formula": "Na2LiMnH6", "space_group": "Fm-3m", "property": "magnetocrystalline anisotropy and orbital moments", "method": {"name": "r²SCAN with spin–orbit coupling, by second variation with a local stand-in for r²SCAN's exchange–correlation kernel in the spins' response", "program": "dft", "known_error": "Our tests hardly cover such a crystal, and so don't give its error."}, "notes": ["Orbital moments are means over a site's atoms, within atomic spheres, in second variation, and positive where parallel to the atom's spin.", "None of the insulators with first-row d³ or high-spin d⁵ ions that we set against measurement had a measured anisotropy over 0.3 meV per magnetic atom. Where the calculated one was larger, PBE and r²SCAN have differed by as much as a factor of two or three.", "The finest k-mesh has 864 points, with 109 empty bands and a smearing of 0.05 eV.", "The anisotropy is for 0 K, and includes the dipolar energy. We haven't tested the orbital moments against measurements.", "The remaining notes are on the crystal's structure and ground state.", "r²SCAN can choose the wrong magnetic order, or give one to a crystal that really has none."], "caution": "Some of these results are doubtful; see the notes after them.", "values": {"anisotropy_constant_MJ_per_m3": -0.7, "anisotropy_energy_meV_per_magnetic_atom": -0.41, "easy_plane_at_right_angles_to": "c", "direction_is_clear_of_the_known_error": null, "orbital_moments_μB": {"spins along c": {"Mn": 0.003}, "spins along a": {"Mn": 0.016}}}, "structure": {"cell": {"a": 7.186}, "sites": [["Na", "8c", 0.25, 0.25, 0.25], ["Li", "4a", 0, 0, 0], ["Mn", "4b", 0.5, 0.5, 0.5], ["H", "24e", 0.2704, 0, 0]], "relaxed_in": "r²SCAN", "starting_structure": "a calculated one from the Alexandria database"}, "ground_state": {"method": "r²SCAN", "program": "dft", "energy_above_hull_meV_per_atom": 5, "magnetic_order": "antiferromagnetic"}, "notes_on_the_results": {"notes": ["In the calculated order, spins are opposed in 2/3 of the Mn–Mn pairs at 5.08 Å and in none at 7.19 Å. The real crystal's pattern can be another.", "These values may be far off, even in sign, since it is an insulator whose Mn has 3 of one spin's d orbitals, and 1 of the other's, over 80% full.", "Spin–orbit coupling is added to the collinear state by second variation. In r²SCAN the spin moments within atomic spheres are Mn ±1.56 μB. Without spin–orbit coupling, and on a rough k-mesh, the gap is about 0.8 eV.", "The spins come out lying in the plane at right angles to c. Along c they cost 0.41 meV per magnetic atom more, so K = −0.70 MJ/m³. The order has less symmetry than the crystal, and this is for the domain whose spins are reversed by the shortest step along [011] and kept by that along [110].", "In meV per magnetic atom, the energy along a less that along c is made of −0.40 from spin–orbit coupling in second variation and +0.00 from the dipolar fields of every atom's moment, an anion's too (without a sample's shape). Half the change in each element's spin–orbit energy is Na +0.00, Li +0.00, Mn −0.41, H +0.00. That splits what two elements cause together equally between them, and would add up to the first part if second order were exact.", "The DFT code's own check of how the spins respond is poor here, so second variation may be far off a self-consistent result.", "The remaining notes are on the crystal's structure and ground state.", "In its magnetic order, a distortion strains the crystal by up to 1.2% and shifts atoms by up to 0.02 Å, which is averaged out in the structure that is given.", "Without a U, the gap in r²SCAN of a compound with moments on an open d shell can be several times too narrow."]}, "run_times": {"this_property": ["r²SCAN single point with force-theorem magnetic anisotropy (20 atoms, 108 k-points, spin-polarised): 64 s on 4 vCPUs (Intel Xeon).", "r²SCAN single point with force-theorem magnetic anisotropy (20 atoms, 108 k-points, 864-point k-mesh for the non-self-consistent bands, spin-polarised): 40 s on 16 vCPUs (Intel Xeon).", "pymatgen, Ewald sums of magnetic dipoles: 1 s on 4 vCPUs (AMD EPYC).", "Together these used 15 vCPU-minutes."]}}